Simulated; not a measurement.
{"material": "amorphous SiO₂/largely crystalline HfO₂ with an oxide layer of 50% Ba and 50% Sc", "family": "dipole layers between amorphous silica and largely crystalline hafnia", "design": {"dopant": "Sc", "codopant": "Ba", "share": 50}, "added_cations_1e14_per_cm2": {"Ba": 3.63, "Sc": 3.63}, "method": "Learned potentials made this structure. NEP89 quenched the two films, and PET-MAD relaxed them, and then, with every mass set to 25 u, melted the middle of the stack at 5000 K, held it at 3200 K for 4.5 ps, cooled it to 1400 K in 9 ps and then to 100 K, and relaxed it. r²SCAN at 500 eV (PAW, Γ point, dipole correction) then relaxed it for up to 12 steps, towards 0.12 eV/Å. Atoms tagged 0 stayed where the potentials put them, and those tagged 2 moved as one body. The undoped stacks' and crystalline oxides' values were calculated beforehand in the DFT code, with the same PAW files. A threshold shift is the vacuum step of a blank, which is the same stack with a layer of HfO₂, less this stack's.", "check_against_measurements": "This method missed its check: for six elements, differences between mean shifts were 0.32 V off, where 0.25 was allowed and predicting no change gives 0.44. That supports a large change's direction, and not its size. The other quantities are unchecked. No measured shift was compared for Ba. Measured with Sc alone, in other stacks: −0.05 V for a whole film of its oxide, with fixed charge taken out (Adachi et al., ECS Transactions 11(4), 157, 2007).", "limits": "There is no silicon channel, gate metal or fixed charge, and the layer was put at the interface by hand. The potentials have no explicit long-range electrostatics. PET-MAD's energies favour large dipoles more than r²SCAN's do, so it probably exaggerates differences between layers. The slab's free faces can set its gap. The melt's height is fixed by an assumed volume for each oxide, which the added thickness mostly repeats.", "note": "This is one small glass. Its step scatters from glass to glass by 0.6 to 1.2 V, depending on the layer, so only the mean of many is a prediction. A state's shares are as the DFT code divides it among the atoms, and another division would give other shares.", "zero_of_the_shifts": "The blank only adds HfO₂ to HfO₂, which should shift nothing, yet its vacuum step lies 0.26 ± 0.05 V from that of the stack with no layer, for an unknown cause. So the zero of these shifts is unsure by about that much, and those from the blank were mostly more negative than the measured ones.", "threshold_shift_of_all_cells_V": {"mean": -0.88, "standard_error": 0.081, "cells": 128, "mean_from_the_stack_with_no_layer": -0.615}, "r2SCAN": {"vacuum_step_hafnia_less_silica_eV": 0.04, "slab_gap_eV": 4.275, "highest_filled_state_shares": {"O": 0.94, "Si": 0.0, "Hf": 0.05, "Sc": 0.0, "Ba": 0.0}, "lowest_empty_state_shares": {"O": 0.4, "Si": 0.01, "Hf": 0.37, "Sc": 0.22, "Ba": 0.0}, "threshold_shift_V": -0.494, "largest_force_left_eV_per_angstrom": 0.108, "dopants": {"Ba": {"effective_coordination_number": 5.72, "oxygen_bond_angstrom": 2.738, "share_of_its_oxygens_on_Si": 0.7, "share_of_its_oxygens_on_Hf": 0.37}, "Sc": {"effective_coordination_number": 5.03, "oxygen_bond_angstrom": 2.073, "share_of_its_oxygens_on_Si": 0.33, "share_of_its_oxygens_on_Hf": 0.67}}, "Si_O_Si_bridges": 42, "oxygens_on_one_Si": 12, "O_O_bonds": 0}, "structure_from_the_learned_potentials": {"cell_angstrom": [10.5, 10.5, 30.0], "elements": "O O Si Si Si O O O Si O O Si O O Si O Si O Si Si O O O O O Si O Si O O O O Si O Si Si O O Si O O O O Si O O O O O O Si O O Si O O O O O O Si O Si O Si Si O O O Si Si O O O O O O O Hf O O Hf O Hf O Hf Hf O Hf O Hf Hf O O Hf O O O Hf O O O O O O Hf O O Hf O O Hf O O Hf O Hf O Hf O Hf Hf Hf O Hf O Hf O O O Hf O O O O O O O O O Hf O O Hf Sc O Ba O Sc O O O O Ba O O O O Ba Ba Sc Sc", "tags": "111000111001100110111010000111100000001000100111101011110011111010111000221111211121221112211211222122211221112111112111122122111212121122111112111111111111111111", "positions_angstrom": [[1.117, 0.205, 10.686], [9.1, 0.666, 11.17], [0.586, 5.898, 11.549], [5.177, 0.056, 7.189], [10.236, 8.836, 7.574], [8.065, 0.122, 8.888], [2.014, 2.237, 13.298], [1.083, 7.048, 12.538], [6.058, 0.5, 12.856], [1.141, 4.42, 7.968], [4.697, 5.555, 6.008], [2.256, 3.275, 12.101], [7.579, 0.343, 13.373], [2.021, 5.082, 5.603], [1.091, 3.98, 6.402], [1.089, 4.427, 11.971], [7.013, 1.792, 16.955], [6.965, 6.523, 7.151], [9.063, 10.006, 10.057], [4.825, 4.672, 9.8], [1.184, 6.206, 9.974], [5.476, 10.496, 8.752], [7.952, 6.793, 9.512], [4.266, 1.364, 6.789], [8.49, 2.088, 7.159], [3.159, 6.142, 6.134], [2.283, 10.496, 5.818], [5.116, 10.19, 10.243], [2.336, 2.554, 10.649], [2.764, 9.071, 13.992], [5.061, 6.056, 10.58], [9.384, 10.019, 6.778], [2.674, 8.983, 6.332], [4.204, 9.258, 6.909], [2.622, 1.268, 6.802], [8.585, 3.684, 6.815], [8.774, 4.814, 7.995], [2.877, 6.382, 7.721], [2.23, 1.072, 10.022], [6.706, 0.15, 6.582], [2.934, 7.616, 5.45], [1.292, 8.655, 7.163], [10.116, 10.253, 13.661], [8.154, 0.487, 7.31], [1.854, 2.555, 6.223], [8.703, 8.737, 11.043], [3.231, 4.645, 9.55], [6.186, 0.286, 11.258], [5.41, 3.467, 10.715], [9.471, 7.399, 7.382], [5.287, 3.486, 12.367], [7.084, 4.106, 6.224], [6.993, 7.153, 11.959], [9.094, 0.711, 12.796], [5.318, 1.933, 13.027], [5.096, 8.58, 10.488], [10.009, 3.853, 5.969], [5.543, 4.683, 8.372], [6.41, 0.516, 16.153], [9.442, 6.08, 11.521], [8.334, 7.172, 11.023], [6.289, 4.339, 13.207], [4.278, 8.531, 13.99], [2.164, 1.002, 8.361], [5.448, 7.308, 11.472], [2.068, 5.464, 8.784], [9.402, 2.204, 13.294], [3.648, 0.301, 10.491], [3.695, 3.946, 12.55], [8.352, 6.4, 8.014], [6.032, 5.204, 6.898], [10.206, 9.215, 9.155], [9.314, 3.401, 22.906], [1.808, 10.261, 22.287], [9.837, 1.835, 21.054], [9.752, 7.159, 18.478], [4.883, 7.768, 15.267], [3.218, 8.066, 20.799], [3.251, 8.662, 22.735], [6.644, 1.305, 18.526], [7.293, 6.886, 22.058], [2.133, 10.173, 17.145], [9.892, 8.745, 24.55], [5.535, 3.599, 21.101], [1.839, 1.666, 24.212], [3.02, 1.625, 22.549], [5.543, 10.047, 17.866], [4.926, 5.662, 21.491], [5.731, 4.754, 17.974], [4.068, 3.443, 22.701], [8.625, 1.482, 22.701], [0.495, 0.108, 20.565], [10.268, 4.954, 17.369], [6.749, 4.818, 23.446], [5.875, 10.436, 21.591], [0.166, 3.398, 15.304], [9.705, 7.095, 22.664], [7.151, 7.808, 24.477], [5.876, 6.682, 23.525], [6.152, 3.119, 16.654], [9.819, 10.236, 22.41], [1.443, 3.617, 22.412], [1.92, 8.713, 24.365], [7.031, 1.936, 21.399], [9.829, 7.104, 15.11], [0.565, 6.988, 24.125], [1.662, 6.877, 22.427], [1.913, 1.845, 20.826], [5.758, 7.367, 20.41], [2.029, 5.168, 20.582], [1.831, 5.092, 24.435], [3.244, 1.99, 19.218], [1.604, 3.079, 18.628], [5.27, 9.807, 13.601], [8.647, 8.678, 19.276], [4.535, 1.557, 20.874], [8.658, 5.305, 22.666], [6.965, 4.239, 19.764], [0.642, 3.658, 20.468], [5.013, 6.621, 18.626], [1.614, 7.137, 20.167], [2.962, 5.238, 22.726], [0.451, 3.45, 24.106], [7.481, 5.357, 17.274], [8.321, 8.604, 23.072], [9.834, 1.485, 24.394], [3.649, 6.963, 16.825], [9.667, 5.106, 20.818], [7.522, 6.937, 19.577], [7.318, 10.398, 23.07], [0.048, 2.954, 17.197], [9.855, 5.276, 24.446], [7.62, 9.218, 20.955], [5.335, 8.453, 22.288], [0.206, 8.623, 20.343], [1.866, 0.109, 19.029], [3.88, 6.828, 23.787], [4.246, 0.086, 22.973], [1.344, 1.345, 16.322], [5.353, 9.48, 19.814], [8.736, 5.383, 18.83], [3.862, 9.05, 17.246], [4.475, 3.621, 19.362], [0.626, 10.335, 24.0], [0.519, 1.664, 14.393], [4.257, 5.062, 16.644], [2.228, 8.592, 10.944], [9.405, 0.143, 19.202], [0.436, 6.806, 16.842], [0.814, 8.969, 16.38], [9.527, 3.335, 19.043], [2.091, 7.03, 18.232], [3.933, 1.08, 17.607], [7.877, 8.837, 15.232], [2.1, 6.778, 15.568], [7.312, 9.048, 17.798], [4.427, 7.501, 12.693], [8.627, 2.054, 16.947], [3.872, 2.915, 15.327], [8.48, 4.575, 14.558], [8.33, 1.843, 19.546], [0.976, 8.076, 14.394]]}, "structure_after_r2SCAN": {"cell_angstrom": [10.5, 10.5, 30.0], "elements": "O O Si Si Si O O O Si O O Si O O Si O Si O Si Si O O O O O Si O Si O O O O Si O Si Si O O Si O O O O Si O O O O O O Si O O Si O O O O O O Si O Si O Si Si O O O Si Si O O O O O O O Hf O O Hf O Hf O Hf Hf O Hf O Hf Hf O O Hf O O O Hf O O O O O O Hf O O Hf O O Hf O O Hf O Hf O Hf O Hf Hf Hf O Hf O Hf O O O Hf O O O O O O O O O Hf O O Hf Sc O Ba O Sc O O O O Ba O O O O Ba Ba Sc Sc", "tags": "111000111001100110111010000111100000001000100111101011110011111010111000221111211121221112211211222122211221112111112111122122111212121122111112111111111111111111", "positions_angstrom": [[1.009, 0.225, 10.642], [9.002, 0.75, 11.154], [0.508, 5.947, 11.506], [5.177, 0.056, 7.189], [10.236, 8.836, 7.574], [8.065, 0.122, 8.888], [1.851, 2.355, 13.306], [0.966, 7.099, 12.507], [5.906, 0.647, 12.852], [1.141, 4.42, 7.968], [4.697, 5.555, 6.008], [2.124, 3.325, 12.062], [7.431, 0.547, 13.365], [2.021, 5.082, 5.603], [1.091, 3.98, 6.402], [0.966, 4.466, 11.904], [6.697, 2.169, 16.865], [6.965, 6.523, 7.151], [9.102, 10.064, 10.071], [4.815, 4.731, 9.798], [1.173, 6.236, 9.946], [5.476, 10.496, 8.752], [7.925, 6.872, 9.479], [4.266, 1.364, 6.789], [8.49, 2.088, 7.159], [3.159, 6.142, 6.134], [2.283, 10.496, 5.818], [5.066, 10.269, 10.249], [2.228, 2.566, 10.634], [2.632, 9.125, 13.729], [5.012, 6.16, 10.512], [9.384, 10.019, 6.778], [2.674, 8.983, 6.332], [4.204, 9.258, 6.909], [2.622, 1.268, 6.802], [8.585, 3.684, 6.815], [8.774, 4.814, 7.995], [2.877, 6.382, 7.721], [2.152, 1.085, 10.012], [6.706, 0.15, 6.582], [2.934, 7.616, 5.45], [1.292, 8.655, 7.163], [9.947, 10.546, 13.697], [8.154, 0.487, 7.31], [1.854, 2.555, 6.223], [8.732, 8.789, 11.062], [3.223, 4.645, 9.547], [6.075, 0.468, 11.252], [5.381, 3.562, 10.759], [9.471, 7.399, 7.382], [5.132, 3.596, 12.39], [7.084, 4.106, 6.224], [6.973, 7.194, 11.928], [8.932, 0.934, 12.764], [5.132, 2.055, 13.046], [5.076, 8.671, 10.545], [10.009, 3.853, 5.969], [5.543, 4.683, 8.372], [6.055, 0.902, 16.077], [9.375, 6.105, 11.449], [8.308, 7.24, 10.991], [6.047, 4.5, 13.27], [4.148, 8.635, 13.922], [2.164, 1.002, 8.361], [5.423, 7.361, 11.474], [2.068, 5.464, 8.784], [9.198, 2.456, 13.187], [3.572, 0.329, 10.47], [3.538, 4.046, 12.485], [8.352, 6.4, 8.014], [6.032, 5.204, 6.898], [10.206, 9.215, 9.155], [8.902, 3.803, 22.872], [1.396, 10.663, 22.253], [9.445, 2.249, 21.037], [9.387, 7.575, 18.379], [4.63, 7.985, 15.303], [2.773, 8.514, 20.762], [2.839, 9.064, 22.701], [6.342, 1.69, 18.44], [6.886, 7.296, 22.027], [1.809, 10.52, 17.16], [9.481, 9.147, 24.516], [5.136, 4.004, 21.088], [1.427, 2.068, 24.178], [2.608, 2.027, 22.515], [5.212, 10.431, 17.81], [4.536, 6.081, 21.464], [5.379, 5.1, 17.965], [3.656, 3.845, 22.667], [8.213, 1.884, 22.667], [0.091, 0.515, 20.544], [9.914, 5.327, 17.317], [6.337, 5.219, 23.412], [5.458, 10.826, 21.567], [-0.072, 3.752, 15.252], [9.293, 7.497, 22.63], [6.739, 8.21, 24.443], [5.464, 7.083, 23.491], [5.82, 3.5, 16.635], [9.407, 10.638, 22.376], [1.032, 4.019, 22.378], [1.508, 9.115, 24.331], [6.624, 2.347, 21.367], [9.601, 7.395, 15.026], [0.153, 7.39, 24.091], [1.25, 7.279, 22.393], [1.511, 2.252, 20.785], [5.422, 7.777, 20.386], [1.63, 5.571, 20.541], [1.419, 5.494, 24.401], [2.868, 2.368, 19.194], [1.248, 3.468, 18.588], [5.162, 9.899, 13.549], [8.292, 9.065, 19.276], [4.132, 1.947, 20.849], [8.246, 5.707, 22.632], [6.6, 4.617, 19.749], [0.264, 4.052, 20.423], [4.687, 6.996, 18.604], [1.205, 7.542, 20.144], [2.55, 5.64, 22.692], [0.039, 3.852, 24.072], [7.119, 5.747, 17.25], [7.909, 9.006, 23.038], [9.423, 1.886, 24.36], [3.349, 7.31, 16.851], [9.281, 5.494, 20.775], [7.188, 7.321, 19.558], [6.906, 10.8, 23.036], [-0.276, 3.316, 17.138], [9.443, 5.677, 24.412], [7.2, 9.591, 20.923], [4.923, 8.855, 22.254], [-0.219, 9.022, 20.318], [1.491, 0.467, 19.029], [3.469, 7.23, 23.753], [3.834, 0.488, 22.939], [0.996, 1.683, 16.342], [4.978, 9.884, 19.761], [8.384, 5.783, 18.774], [3.552, 9.424, 17.166], [4.096, 4.003, 19.342], [0.215, 10.736, 23.966], [0.261, 1.982, 14.385], [3.885, 5.389, 16.669], [2.209, 8.605, 10.978], [9.002, 0.558, 19.191], [0.138, 7.149, 16.804], [0.575, 9.312, 16.255], [9.156, 3.701, 18.967], [1.744, 7.458, 18.221], [3.566, 1.448, 17.588], [7.798, 9.235, 15.335], [1.817, 7.065, 15.572], [6.971, 9.442, 17.78], [4.434, 7.511, 12.723], [8.301, 2.448, 16.744], [3.58, 3.254, 15.316], [8.191, 4.936, 14.61], [7.93, 2.276, 19.566], [0.795, 8.29, 14.325]]}, "run_times": ["melt and quench of 2 cells with the learned potential PET-MAD, 64 runs (162 atoms): 1,989 to 7,762 s each on 4 vCPUs (AMD EPYC, Intel Xeon).", "r²SCAN relaxation, 128 runs (162 atoms): 109 to 644 s each on 16 vCPUs (AMD EPYC, Intel Xeon).", "HSE06 single point, 4 runs (162 atoms): 524 to 730 s each on 16 vCPUs (AMD EPYC)."]}